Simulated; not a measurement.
{"material": "amorphous Ti₀.₆Zr₀.₄O₂ on monolayer MoTe₂", "family": "amorphous insulators on monolayer channels", "design": {"channel": "MoTe2", "host": "Ti", "guest": "Zr", "share": 0.4, "nitrogen": 0}, "what": "one periodic stack of amorphous Ti₀.₆Zr₀.₄O₂ and monolayer MoTe₂, with two interfaces", "formula": "Mo12Ti28Zr19H8O98Te24", "method": "A stack is periodic, with one perfect trigonal prismatic sheet of 12 formula units between the two faces of a film of the insulator. The film was melted and quenched alone by the learned potential PET-MAD, with every mass set to 25 u, and four hydrogens on each face, which extra anions balance (two H₂O in an oxide). Restraints kept it within 21 Å, the anions apart, and each hydrogen on an anion near its face. That potential, with D3's dispersion, laid the sheet on the film and set the stack's height. Then r²SCAN+rVV10 relaxed its atoms for up to about eight steps at Γ, and r²SCAN at one other k-point lined up the sheet and the film's middle by the potentials at their atoms. The insulator's edges are medians over 6 cells of the glass alone, which PET-MAD quenched and r²SCAN relaxed. They are from PBE0 with 1/ε∞ of exact exchange, in one snapshot of PET-MAD's zero-point and 300 K vibrations. The sheet is cut from the 2H crystal, as r²SCAN+rVV10 relaxes that. Its edges are the free sheet's in HSE06, each moved as spin–orbit coupling moves r²SCAN's. The code is our DFT code, but for the crystal, the spin–orbit shifts and the glass's ε∞, which are VASP's.", "check_against_measurements": {"summary": "This method failed its check, against 20 barriers for holes by photoemission on MoS₂ and WS₂ of one or more layers. A change of insulator was 1.31 eV off (root mean square), where 0.5 was allowed and predicting no change gives 1.28. The values were 1.0 eV off, and the worst, one each of TiO₂ and ZnO, 2.5 eV. Three changes of channel on silica were 0.95 eV off, against 0.57. Six conduction edges by internal photoemission were from 0.4 eV too low to 1.4 eV too high. These figures are from before hydrogen was tethered to the anions in the melt. The channel's gap, which the barrier for electrons subtracts, is unchecked, as are the density, the permittivity and the bonds.", "properties": {}}, "caveats": ["The barriers rest on the dipoles of the film's faces, which the potential and the assumed amount of hydrogen set, and the standard errors leave that out. The potential feels no long-range field, and nothing keeps a film unpolarised. So a stack's barriers are for the film's middle, between faces whose own can differ by 2 eV. An insulator that is grown on a sheet may meet it quite differently, and its screening of the sheet's gap isn't included.", "A stack has a gap if r²SCAN gives it over 0.3 eV at its one k-point. The others are averaged in, and the mean is unsound if they are the majority.", "By our own rule, a cell is partly crystallised if its cations' strongest Bragg peak is over half a perfect crystal's. Glassy ones have 0.15 to 0.4 of it, and some lie between.", "The hybrid's gaps of these glasses can miss those of real films by about 2 eV either way. Silica's is 9.9 eV against a measured 8.9 (Afanas'ev and Stesmans, 2000).", "The quick quench leaves defects in some films, such as molecules of water, or silicon with under four anions."], "this_stack": {"electron_barrier_ev": 0.216, "hole_barrier_ev": 3.378, "r2scan_gap_at_one_k_point_ev": 0.839}, "mean_of_all_stacks": {"electron_barrier_ev": 0.27, "hole_barrier_ev": 3.325, "percent_with_a_gap": 100.0}, "partly_crystallised": false, "strongest_bragg_peak_of_the_cations": 0.217, "closest_pair_across_without_hydrogen": {"atoms": "Te–O", "angstrom": 3.15}, "hydrogens_on_no_anion": 0, "oxygens_with_two_or_more_hydrogens": 0, "quench_ps": 14.7, "structure_from_learned_potential": {"lattice_angstrom": [[12.271, 0.0, 0.0], [-6.135, 10.627, 0.0], [0.0, 0.0, 23.382]], "sites_fractional": [["Mo", 0.1527, 0.6668, 0.078], ["Te", 0.8193, 0.334, 0.9998], ["Te", 0.8205, 0.3323, 0.1542], ["Mo", 0.32, 0.0005, 0.0775], ["Te", 0.9864, 0.6666, 0.0008], ["Te", 0.9867, 0.6674, 0.1553], ["Mo", 0.1514, 0.1654, 0.0777], ["Te", 0.8208, 0.8339, 0.0005], ["Te", 0.8173, 0.8331, 0.1535], ["Mo", 0.3198, 0.5001, 0.0767], ["Te", 0.9862, 0.1665, 0.0], ["Te", 0.9849, 0.1696, 0.1526], ["Mo", 0.4874, 0.8342, 0.0769], ["Te", 0.1541, 0.5021, 0.9996], ["Te", 0.1532, 0.4993, 0.1538], ["Mo", 0.4861, 0.3324, 0.0771], ["Te", 0.1523, 0.999, 0.0007], ["Te", 0.1538, 0.0003, 0.1541], ["Mo", 0.6534, 0.6665, 0.0767], ["Te", 0.3168, 0.3302, 0.0016], ["Te", 0.3194, 0.3337, 0.1538], ["Mo", 0.8187, 0.0002, 0.0768], ["Te", 0.487, 0.6668, 0.9996], ["Te", 0.4868, 0.6668, 0.1535], ["Mo", 0.6534, 0.1667, 0.077], ["Te", 0.3179, 0.8327, 0.0014], ["Te", 0.3212, 0.8343, 0.1539], ["Mo", 0.8218, 0.4999, 0.0781], ["Te", 0.4857, 0.1658, 0.9998], ["Te", 0.4874, 0.1671, 0.154], ["Mo", 0.9859, 0.8331, 0.0777], ["Te", 0.6563, 0.4993, 0.0017], ["Te", 0.6532, 0.4995, 0.1533], ["Mo", 0.9866, 0.3353, 0.0759], ["Te", 0.6526, 0.0001, 0.9995], ["Te", 0.6534, 0.0005, 0.1543], ["O", 0.7195, 0.8734, 0.3181], ["O", 0.796, 0.8682, 0.7693], ["O", 0.3068, 0.8558, 0.6414], ["Ti", 0.9199, 0.0088, 0.7328], ["Ti", 0.0534, 0.1035, 0.318], ["O", 0.5201, 0.6318, 0.7056], ["Zr", 0.227, 0.3189, 0.7482], ["O", 0.039, 0.3962, 0.4491], ["O", 0.9704, 0.3554, 0.6789], ["O", 0.3192, 0.7452, 0.7739], ["Zr", 0.7797, 0.0389, 0.3629], ["O", 0.413, 0.8542, 0.8752], ["O", 0.7335, 0.6567, 0.718], ["Zr", 0.987, 0.3411, 0.366], ["O", 0.1978, 0.6484, 0.4476], ["Ti", 0.7275, 0.4111, 0.5249], ["O", 0.7858, 0.3611, 0.7318], ["Ti", 0.9442, 0.427, 0.613], ["O", 0.4067, 0.391, 0.6915], ["O", 0.7542, 0.9143, 0.4364], ["O", 0.6517, 0.4044, 0.451], ["Ti", 0.6556, 0.3011, 0.6734], ["Ti", 0.9623, 0.7379, 0.4059], ["Zr", 0.9358, 0.9573, 0.463], ["Ti", 0.3517, 0.5022, 0.5266], ["O", 0.8313, 0.359, 0.4962], ["Zr", 0.9152, 0.2416, 0.5017], ["O", 0.0257, 0.1966, 0.7199], ["Zr", 0.5925, 0.5361, 0.4568], ["O", 0.4869, 0.2044, 0.6506], ["Ti", 0.3577, 0.5252, 0.6637], ["Zr", 0.4676, 0.3525, 0.5988], ["O", 0.3219, 0.6197, 0.5584], ["Zr", 0.3309, 0.0405, 0.6288], ["O", 0.3115, 0.5065, 0.751], ["Ti", 0.3287, 0.5547, 0.3746], ["O", 0.5864, 0.8531, 0.6225], ["O", 0.4622, 0.3826, 0.4018], ["Zr", 0.2325, 0.9784, 0.3637], ["Zr", 0.7052, 0.0504, 0.6102], ["O", 0.9401, 0.5922, 0.4351], ["O", 0.4016, 0.1467, 0.3772], ["O", 0.9164, 0.5477, 0.5626], ["O", 0.7833, 0.0035, 0.6795], ["Zr", 0.9232, 0.3182, 0.7652], ["O", 0.2898, 0.0424, 0.719], ["O", 0.9505, 0.1876, 0.3174], ["O", 0.9138, 0.9011, 0.6744], ["O", 0.211, 0.2443, 0.3338], ["O", 0.8858, 0.4106, 0.3388], ["O", 0.0164, 0.1452, 0.4937], ["O", 0.1309, 0.7332, 0.8634], ["Ti", 0.5663, 0.6024, 0.8582], ["O", 0.8556, 0.1872, 0.4188], ["O", 0.5764, 0.2845, 0.8488], ["Ti", 0.0213, 0.6747, 0.8037], ["O", 0.1391, 0.0096, 0.308], ["O", 0.5374, 0.0806, 0.7712], ["O", 0.0785, 0.5857, 0.6353], ["O", 0.3156, 0.252, 0.7914], ["O", 0.8023, 0.1345, 0.7746], ["O", 0.5421, 0.133, 0.4553], ["O", 0.2156, 0.3495, 0.5326], ["Zr", 0.4121, 0.1557, 0.7829], ["O", 0.9668, 0.7909, 0.7813], ["O", 0.1993, 0.3738, 0.6584], ["O", 0.7313, 0.7142, 0.8651], ["O", 0.5965, 0.5334, 0.7977], ["O", 0.866, 0.765, 0.4622], ["O", 0.835, 0.5692, 0.8136], ["Ti", 0.6442, 0.0395, 0.7424], ["O", 0.1708, 0.479, 0.352], ["O", 0.4016, 0.7276, 0.3768], ["O", 0.9582, 0.0217, 0.3799], ["O", 0.4348, 0.5073, 0.5992], ["O", 0.8497, 0.9149, 0.5499], ["Zr", 0.1891, 0.6998, 0.702], ["O", 0.8644, 0.7243, 0.3452], ["O", 0.0495, 0.7487, 0.6783], ["O", 0.1378, 0.9602, 0.6373], ["O", 0.2712, 0.1698, 0.4737], ["O", 0.3964, 0.5569, 0.4489], ["Ti", 0.2875, 0.8515, 0.8325], ["O", 0.6333, 0.6171, 0.2719], ["Ti", 0.3803, 0.3414, 0.3329], ["O", 0.3399, 0.6688, 0.6701], ["O", 0.0331, 0.4127, 0.5556], ["O", 0.0961, 0.3471, 0.8042], ["O", 0.4785, 0.679, 0.8332], ["O", 0.3962, 0.4969, 0.3212], ["Ti", 0.7313, 0.3939, 0.8032], ["Zr", 0.689, 0.7996, 0.6851], ["Ti", 0.1912, 0.9162, 0.5005], ["O", 0.4671, 0.3197, 0.2744], ["Zr", 0.4605, 0.2484, 0.4593], ["Zr", 0.0328, 0.541, 0.4892], ["O", 0.9206, 0.7655, 0.5853], ["O", 0.4554, 0.4101, 0.5114], ["O", 0.7127, 0.5594, 0.5291], ["Ti", 0.1786, 0.183, 0.5306], ["Ti", 0.0226, 0.7021, 0.6001], ["O", 0.6714, 0.103, 0.3241], ["O", 0.3642, 0.9251, 0.3371], ["Ti", 0.7195, 0.7298, 0.3287], ["O", 0.09, 0.9165, 0.4284], ["O", 0.0855, 0.9851, 0.5292], ["O", 0.686, 0.7071, 0.6146], ["O", 0.2993, 0.908, 0.4431], ["O", 0.6131, 0.6959, 0.5023], ["O", 0.8893, 0.1996, 0.5947], ["O", 0.7623, 0.3458, 0.6111], ["Zr", 0.4142, 0.7982, 0.593], ["O", 0.4789, 0.4604, 0.9022], ["O", 0.6584, 0.131, 0.674], ["Ti", 0.1078, 0.9137, 0.719], ["O", 0.1282, 0.7697, 0.3658], ["O", 0.175, 0.8222, 0.7631], ["O", 0.3224, 0.012, 0.5426], ["Ti", 0.5752, 0.4902, 0.7174], ["O", 0.8398, 0.354, 0.8335], ["Ti", 0.9874, 0.9494, 0.6001], ["O", 0.5614, 0.2898, 0.5437], ["Ti", 0.7953, 0.7086, 0.7914], ["Ti", 0.7581, 0.7278, 0.549], ["O", 0.615, 0.6632, 0.3909], ["Zr", 0.5647, 0.7855, 0.4398], ["O", 0.5792, 0.3401, 0.7467], ["O", 0.632, 0.4456, 0.651], ["Ti", 0.4332, 0.6955, 0.7614], ["Ti", 0.0344, 0.2484, 0.6444], ["O", 0.4797, 0.8355, 0.505], ["O", 0.7228, 0.0835, 0.5195], ["O", 0.1269, 0.7596, 0.5347], ["O", 0.3003, 0.1965, 0.5909], ["O", 0.968, 0.0192, 0.2514], ["O", 0.3258, 0.0145, 0.8385], ["O", 0.5832, 0.9627, 0.4162], ["O", 0.5698, 0.8583, 0.7403], ["Ti", 0.2678, 0.7709, 0.3967], ["O", 0.0576, 0.127, 0.608], ["Zr", 0.5243, 0.0647, 0.3691], ["O", 0.5212, 0.0058, 0.5777], ["O", 0.0531, 0.569, 0.7614], ["O", 0.0703, 0.0271, 0.7545], ["Ti", 0.5593, 0.0156, 0.4988], ["H", 0.5425, 0.5795, 0.2764], ["H", 0.9929, 0.9566, 0.2467], ["H", 0.8715, 0.469, 0.3607], ["H", 0.5521, 0.386, 0.2665], ["H", 0.4421, 0.7944, 0.8696], ["H", 0.1419, 0.4247, 0.8253], ["H", 0.4805, 0.3865, 0.889], ["H", 0.5882, 0.2404, 0.8802]]}, "structure_after_r2scan": {"lattice_angstrom": [[12.271, 0.0, 0.0], [-6.135, 10.627, 0.0], [0.0, 0.0, 23.382]], "sites_fractional": [["Mo", 0.1357, 0.6327, 0.0788], ["Te", 0.8031, 0.2997, 0.0016], ["Te", 0.8048, 0.3003, 0.1556], ["Mo", 0.3037, 0.9677, 0.0796], ["Te", 0.9696, 0.6314, 0.0009], ["Te", 0.9699, 0.6329, 0.1562], ["Mo", 0.1337, 0.1312, 0.0791], ["Te", 0.8047, 0.8022, 0.0028], ["Te", 0.8056, 0.8008, 0.154], ["Mo", 0.3037, 0.4674, 0.0771], ["Te", 0.9692, 0.1325, 0.001], ["Te", 0.9703, 0.1358, 0.1564], ["Mo", 0.4714, 0.8022, 0.0785], ["Te", 0.136, 0.4677, 0.0005], ["Te", 0.1374, 0.466, 0.1549], ["Mo", 0.4697, 0.2991, 0.0788], ["Te", 0.1379, 0.9668, 0.0016], ["Te", 0.1355, 0.9656, 0.156], ["Mo", 0.6371, 0.6334, 0.0787], ["Te", 0.3006, 0.2961, 0.0023], ["Te", 0.3017, 0.3006, 0.1546], ["Mo", 0.8041, 0.9694, 0.0794], ["Te", 0.4731, 0.6369, 0.0016], ["Te", 0.4692, 0.6339, 0.1548], ["Mo", 0.6365, 0.1329, 0.0791], ["Te", 0.3015, 0.8003, 0.0028], ["Te", 0.304, 0.7995, 0.1558], ["Mo", 0.8043, 0.4668, 0.0788], ["Te", 0.4698, 0.1326, 0.0021], ["Te", 0.471, 0.1342, 0.1566], ["Mo", 0.9719, 0.7991, 0.0782], ["Te", 0.6377, 0.4663, 0.002], ["Te", 0.6377, 0.4665, 0.1553], ["Mo", 0.9708, 0.2998, 0.0777], ["Te", 0.6385, 0.9686, 0.0015], ["Te", 0.6361, 0.9668, 0.1568], ["O", 0.6704, 0.8701, 0.3414], ["O", 0.7935, 0.8684, 0.7694], ["O", 0.3138, 0.8672, 0.6396], ["Ti", 0.9145, 0.0179, 0.738], ["Ti", 0.0449, 0.0961, 0.317], ["O", 0.5252, 0.6415, 0.7044], ["Zr", 0.2368, 0.3301, 0.748], ["O", 0.0417, 0.4077, 0.4475], ["O", 0.9807, 0.3673, 0.6779], ["O", 0.3253, 0.76, 0.7711], ["Zr", 0.7841, 0.0572, 0.3609], ["O", 0.4156, 0.8638, 0.8734], ["O", 0.737, 0.6593, 0.7184], ["Zr", 0.9989, 0.3491, 0.3634], ["O", 0.2015, 0.6604, 0.4473], ["Ti", 0.7312, 0.4218, 0.5231], ["O", 0.788, 0.3484, 0.7336], ["Ti", 0.9547, 0.4443, 0.613], ["O", 0.4147, 0.4018, 0.6904], ["O", 0.7679, 0.9363, 0.4417], ["O", 0.6523, 0.4109, 0.4505], ["Ti", 0.6624, 0.3064, 0.6739], ["Ti", 0.9677, 0.7526, 0.4089], ["Zr", 0.9453, 0.9748, 0.4658], ["Ti", 0.358, 0.5124, 0.5252], ["O", 0.8343, 0.3681, 0.4965], ["Zr", 0.9198, 0.2529, 0.5011], ["O", 0.0339, 0.2084, 0.7183], ["Zr", 0.5937, 0.5434, 0.4543], ["O", 0.4942, 0.2081, 0.6539], ["Ti", 0.365, 0.537, 0.6627], ["Zr", 0.4755, 0.3654, 0.5991], ["O", 0.3269, 0.6302, 0.5547], ["Zr", 0.3331, 0.05, 0.6302], ["O", 0.318, 0.5182, 0.7502], ["Ti", 0.3403, 0.5656, 0.3729], ["O", 0.5912, 0.8548, 0.6197], ["O", 0.4607, 0.3861, 0.4018], ["Zr", 0.2309, 0.9844, 0.359], ["Zr", 0.7152, 0.0507, 0.6057], ["O", 0.9417, 0.602, 0.4349], ["O", 0.3961, 0.151, 0.3775], ["O", 0.9233, 0.5608, 0.5613], ["O", 0.7913, 0.0036, 0.6764], ["Zr", 0.9328, 0.3136, 0.763], ["O", 0.2871, 0.0519, 0.7188], ["O", 0.9504, 0.1892, 0.3137], ["O", 0.9264, 0.911, 0.6782], ["O", 0.2077, 0.2404, 0.3319], ["O", 0.9056, 0.4265, 0.337], ["O", 0.0246, 0.1605, 0.4962], ["O", 0.1352, 0.7395, 0.8608], ["Ti", 0.5593, 0.6066, 0.8593], ["O", 0.8634, 0.2001, 0.4172], ["O", 0.5883, 0.2784, 0.8461], ["Ti", 0.0234, 0.6802, 0.8023], ["O", 0.1294, 0.0068, 0.3023], ["O", 0.5475, 0.0901, 0.765], ["O", 0.0898, 0.6023, 0.6322], ["O", 0.3291, 0.2652, 0.7899], ["O", 0.8168, 0.1251, 0.7709], ["O", 0.5438, 0.1428, 0.4542], ["O", 0.2223, 0.3604, 0.5342], ["Zr", 0.4201, 0.1637, 0.7802], ["O", 0.9643, 0.7932, 0.7818], ["O", 0.2086, 0.3836, 0.6581], ["O", 0.7292, 0.7106, 0.8665], ["O", 0.5881, 0.5399, 0.7976], ["O", 0.8773, 0.7821, 0.4667], ["O", 0.8353, 0.5678, 0.8119], ["Ti", 0.6518, 0.0444, 0.7378], ["O", 0.1812, 0.486, 0.3527], ["O", 0.4056, 0.7373, 0.376], ["O", 0.9736, 0.0454, 0.3854], ["O", 0.4419, 0.5203, 0.598], ["O", 0.8519, 0.9289, 0.5536], ["Zr", 0.1954, 0.7149, 0.7002], ["O", 0.8745, 0.748, 0.3491], ["O", 0.0494, 0.7566, 0.6769], ["O", 0.1404, 0.9668, 0.637], ["O", 0.2742, 0.174, 0.4771], ["O", 0.4032, 0.5602, 0.4463], ["Ti", 0.2908, 0.8595, 0.8306], ["O", 0.6509, 0.6522, 0.2723], ["Ti", 0.3782, 0.343, 0.3317], ["O", 0.3452, 0.6782, 0.6681], ["O", 0.0367, 0.4225, 0.555], ["O", 0.1048, 0.3495, 0.8047], ["O", 0.487, 0.6964, 0.8309], ["O", 0.4029, 0.5018, 0.3198], ["Ti", 0.7436, 0.3913, 0.8047], ["Zr", 0.6948, 0.8025, 0.6837], ["Ti", 0.2004, 0.9342, 0.4993], ["O", 0.473, 0.3191, 0.279], ["Zr", 0.4615, 0.2558, 0.4587], ["Zr", 0.0366, 0.5522, 0.4878], ["O", 0.925, 0.7783, 0.5841], ["O", 0.4611, 0.4194, 0.512], ["O", 0.718, 0.5709, 0.5267], ["Ti", 0.1838, 0.1927, 0.534], ["Ti", 0.0276, 0.7165, 0.5983], ["O", 0.678, 0.1218, 0.3243], ["O", 0.3665, 0.935, 0.3359], ["Ti", 0.7362, 0.7646, 0.3275], ["O", 0.0975, 0.9315, 0.4276], ["O", 0.0893, 0.9966, 0.5308], ["O", 0.6924, 0.7109, 0.6134], ["O", 0.3037, 0.9182, 0.4422], ["O", 0.6205, 0.7071, 0.4983], ["O", 0.8978, 0.2048, 0.5935], ["O", 0.7746, 0.3603, 0.6141], ["Zr", 0.4226, 0.8089, 0.5895], ["O", 0.4439, 0.4605, 0.8948], ["O", 0.6713, 0.134, 0.6693], ["Ti", 0.1016, 0.9214, 0.7192], ["O", 0.1312, 0.7799, 0.3659], ["O", 0.1749, 0.8324, 0.7616], ["O", 0.3301, 0.0218, 0.5438], ["Ti", 0.5825, 0.4972, 0.7185], ["O", 0.8593, 0.357, 0.8319], ["Ti", 0.9891, 0.958, 0.6025], ["O", 0.5683, 0.3005, 0.5448], ["Ti", 0.7928, 0.7091, 0.7939], ["Ti", 0.7609, 0.7381, 0.5461], ["O", 0.6334, 0.6733, 0.389], ["Zr", 0.585, 0.8055, 0.4311], ["O", 0.5937, 0.3537, 0.7468], ["O", 0.6372, 0.4511, 0.6503], ["Ti", 0.4369, 0.7048, 0.7596], ["Ti", 0.043, 0.26, 0.6429], ["O", 0.4928, 0.8467, 0.5008], ["O", 0.7313, 0.0966, 0.5171], ["O", 0.1288, 0.7748, 0.5314], ["O", 0.3088, 0.2074, 0.5932], ["O", 0.8865, 0.9406, 0.2835], ["O", 0.3335, 0.0246, 0.8345], ["O", 0.5914, 0.9814, 0.4152], ["O", 0.5747, 0.8673, 0.7363], ["Ti", 0.2725, 0.782, 0.3958], ["O", 0.0685, 0.1378, 0.6084], ["Zr", 0.5257, 0.077, 0.3675], ["O", 0.5311, 0.0109, 0.5754], ["O", 0.06, 0.5823, 0.7574], ["O", 0.065, 0.0333, 0.7587], ["Ti", 0.5665, 0.0258, 0.4962], ["H", 0.5594, 0.607, 0.2773], ["H", 0.9281, 0.9021, 0.2619], ["H", 0.8931, 0.4893, 0.3563], ["H", 0.5493, 0.3888, 0.2634], ["H", 0.4476, 0.8059, 0.8694], ["H", 0.1405, 0.4112, 0.8349], ["H", 0.4264, 0.3802, 0.879], ["H", 0.5974, 0.2332, 0.8778]]}, "definitions": "The barrier for holes is the channel's valence edge less the insulator's, and that for electrons is the insulator's conduction edge less the channel's. By our own rule, the glass's valence edge passes over one filled level for every 20 anions, which in oxides usually puts it 0.2 to 0.7 eV under the highest, and with nitrogen can put it further. Its conduction edge passes over up to as many empty levels that are spread over fewer than ten atoms.", "run_times": ["r²SCAN and HSE06 on the channel in our DFT code, 2 runs (3 to 12 atoms): 17 to 235 s each on 16 vCPUs (AMD EPYC, Intel Xeon).", "melt, quench and vibrations of the glass with PET-MAD, 6 runs (105 atoms): 2,243 to 2,755 s each on 4 vCPUs (AMD EPYC).", "r²SCAN relaxation of the glass in our DFT code, 6 runs (105 atoms): 144 to 437 s each on 16 vCPUs (AMD EPYC, Intel Xeon).", "levels of the glass in our DFT code, once with HSE06 and twice with dielectric-dependent PBE0, 6 runs (105 atoms): 324 to 544 s each on 16 vCPUs (AMD EPYC, Intel Xeon).", "melt and quench of the film with PET-MAD, 16 runs (153 atoms): 1,922 to 3,632 s each on 4 vCPUs (AMD EPYC, Intel Xeon).", "relaxation of the sheet on the film with PET-MAD and D3, 16 runs (189 atoms): 472 to 1,123 s each on 4 vCPUs (AMD EPYC).", "r²SCAN+rVV10 relaxation of the stack in our DFT code, 16 runs (189 atoms): 152 to 613 s each on 16 vCPUs (AMD EPYC, Intel Xeon)."]}